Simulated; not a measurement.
{"formula": "CaVSbO6", "space_group": "P-31c", "property": "orbital make-up of the electronic states", "method": {"name": "r²SCAN, with Löwdin's projections of the states", "program": "our DFT code", "known_error": "In our tests on 61 crystals, our DFT code and VASP agreed within 0.05 eV on a centre and 1 point on a share nine times in ten, but another choice of orbitals often changes a share by 10 to 60% of itself, and typically moves a centre by 0.1 eV, or by 0.3 for an early metal's d and 0.7 for a metal's p."}, "notes": ["Our DFT code projects the states on free atoms' orbitals, made orthogonal by Löwdin's method, and our own script averages over energy, so counts and shares are approximate.", "A shell's centre is the mean energy of the middle 80% of its filled states, over all its element's atoms, and its marks are the means around their 10% and 90% points. Its count includes its share of the bonds, so a formally empty shell has one too.", "What a shell has below the lowest energy that is counted, as in the 2s bands of N, O and F, is left out, so its count can be short.", "Energies are from the valence-band top, and states are counted down to −12 eV, or −17 for Sb 5s. A shell may have gaps between its marks, so its centre is a mean and needn't be a level. Weight in a distant band can pull a mark far out, and the centre too.", "The shares of the highest filled and the lowest empty state are means over any states that are degenerate with them. Those within 0.3 eV can differ, since a flatter band nearby can outweigh that state.", "The rest of the states lies in shells that aren't named, such as most elements' outer s, or in no orbital, as between the atoms. Most metals' empty p shells aren't projected on, so their neighbours' counts and shares take in part of that weight.", "The empty d shell of Ca is projected on for the shares, and not for the counts.", "The d shell of Ca is wide enough to take in part of the neighbours' states, so its weight in the filled states can be too high.", "These states are calculated without spin–orbit coupling, which would split Sb 5p.", "The remaining notes are on the crystal's structure and ground state.", "In our tests on thirteen oxides of pentavalent V, the gap in r²SCAN was from 13% narrower than the measured one to 30% wider, and more often wider."], "structure": {"cell": {"a": 5.121, "c": 9.995}, "sites": [["Ca", "2b", 0, 0, 0], ["V", "2c", "1/3", "2/3", 0.25], ["Sb", "2d", "2/3", "1/3", 0.25], ["O", "12i", 0.0143, 0.3825, 0.1435]], "relaxed_in": "r²SCAN", "starting_structure": "a calculated one from the Alexandria database"}, "values": {"filled_shells": {"V 3d": {"electrons_per_atom": 2.8, "centre_eV": -3.17, "lower_mark_eV": -4.7, "upper_mark_eV": -1.3}, "Sb 5s": {"electrons_per_atom": 0.7, "centre_eV": -7.19, "lower_mark_eV": -7.4, "upper_mark_eV": -5.1}, "Sb 5p": {"electrons_per_atom": 1.0, "centre_eV": -4.17, "lower_mark_eV": -4.7, "upper_mark_eV": -1.9}, "O 2p": {"electrons_per_atom": 5.0, "centre_eV": -1.93, "lower_mark_eV": -4.6, "upper_mark_eV": -0.3}}, "shares_within_0.3_eV_of_the_valence_band_top_percent": {"O 2p": 97, "V 3d": 1, "Ca 3d": 1, "the rest": 2}, "shares_within_0.3_eV_of_the_conduction_band_bottom_percent": {"V 3d": 72, "O 2p": 18, "Sb 5s": 5, "Ca 3d": 1, "the rest": 3}, "shares_of_the_highest_filled_state_percent": {"O 2p": 98, "the rest": 1}, "shares_of_the_lowest_empty_state_percent": {"V 3d": 76, "O 2p": 12, "Sb 5s": 6, "Ca 3d": 3, "the rest": 3}}, "ground_state": {"method": "r²SCAN", "program": "our DFT code", "energy_above_hull_meV_per_atom": 87, "magnetic_order": "none"}, "run_times": {"this_property": ["Our DFT code, r²SCAN single point with density of states, 2 runs (18 atoms, 108 k-points, 1,014-point k-mesh for the density of states): 17 to 19 s each on 16 vCPUs (AMD EPYC).", "Of these, the runs added for the analysis of the shells (methods run: r²SCAN) used 5.1 vCPU-minutes.", "Of these, the runs added for the analysis of the band edges (methods run: r²SCAN) used 4.5 vCPU-minutes.", "A calculation may also rest on runs that weren't added for it."]}}